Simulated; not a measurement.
{"formula": "Rb3NdTm2Te6", "space_group": "C2/m", "property": "band gap", "method": {"name": "HSE06, without phonons or spin–orbit coupling", "program": "our DFT code", "known_error": "In our tests on six semiconductors with 4f electrons in the core, HSE06's gap was narrower than the measured one, mostly an edge of absorption, by 0.35 eV on average and by up to 0.6."}, "notes": ["Spin–orbit coupling, which is left out, may narrow this gap.", "In our tests on 257 tellurides, it took 0.2 eV off the gap in the median, and up to 0.6.", "HSE06's band edges were sought on its k-mesh, at points where the ground state's bands lie at or near their edges, and where its own levels pointed to a narrower gap. So a place that symmetry doesn't fix is usually taken from those bands, and is only rough.", "Real 4f levels can lie within the gap, and absorb light below it.", "The gap with spin–orbit coupling isn't calculated, since our PAW files with 4f electrons in the core are only scalar-relativistic.", "Coordinates of k are in the reciprocal axes of the conventional cell.", "The remaining notes are on the crystal's structure and ground state.", "Nd and Tm are calculated as trivalent, with their 4f electrons held in the core, so those moments and levels are left out. Their PAW files are pslibrary's, regenerated with an added f projector that was set by agreement with VASP.", "Tm's empty 4f level may really lie below the conduction band, and narrow the gap."], "structure": {"cell": {"a": 7.777, "b": 13.471, "c": 8.825, "beta": 107.1}, "sites": [["Rb", "2a", 0, 0, 0], ["Rb", "4g", 0, 0.337, 0], ["Nd", "2d", 0, 0.5, 0.5], ["Tm", "4h", 0, 0.1672, 0.5], ["Te", "4i", 0.2228, 0, 0.7008], ["Te", "8j", 0.2396, 0.328, 0.7024]], "relaxed_in": "r²SCAN+rVV10", "starting_structure": "a calculated one from the Alexandria database"}, "values": {"band_gap_eV": 1.95, "gap_type": "indirect", "valence_top_at": "Γ", "conduction_bottom_at": "zone-boundary point k = (0, 1, 0)", "least_direct_gap_eV": 2.6, "least_direct_gap_at": "near k = (0, 0.89, 0)", "band_gap_with_spin_orbit_eV": null}, "ground_state": {"method": "r²SCAN+rVV10", "program": "our DFT code", "energy_above_hull_meV_per_atom": 2, "band_gap_eV": 1.58, "magnetic_order_without_4f_moments": "none"}, "run_times": {"this_property": ["Our DFT code, HSE06 single point with band energies (12 atoms, 3×3×3 k-mesh, bands at 9 k-points): 5.6 min on 16 vCPUs (Intel Xeon)."]}}